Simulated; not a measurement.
{"formula": "DyCuS2", "space_group": "Pnma", "property": "large polarons", "method": {"name": "r²SCAN, by Fröhlich's model and Feynman's solution of it, from the band masses, the Born charges and the vibrations at Γ", "program": "our DFT code", "known_error": "In our tests on six simple semiconductors and halides, the electrons' coupling lay within 20% of the value that follows from measurements in five (listed by Devreese, arXiv:cond-mat/0004497) and was half of it in CuCl (whose measured phonon we took from memory), and holes, edges of d or f bands and compounds of Pb, Bi or Po weren't tested; none of those tests used our PAW files with 4f in the core."}, "notes": ["With 4f held in the core, the band edges are those of the other electrons, and the real crystal may have a 4f level between them.", "Masses are in electron masses, at the polar phonons' energy from each band edge, and α is the Fröhlich coupling. The model leaves out short-range forces, which can trap a carrier whatever its α.", "Here k is in the reciprocal vectors of the cell that is given.", "The remaining notes are on the crystal's structure and ground state.", "Dy is calculated as trivalent, with its 4f electrons held in the core, so their moment and levels are left out. Its PAW file is pslibrary's, regenerated with an added f projector that was set by agreement with VASP.", "r²SCAN puts Cu's and Ag's filled d levels too high, so such a compound's gap is typically 0.6 to 1.1 eV too narrow, and can close."], "structure": {"cell": {"a": 13.416, "b": 3.94, "c": 6.238}, "sites": [["Dy", "4c", 0.1342, 0.25, 0.0013], ["Cu", "4c", 0.4567, 0.25, 0.124], ["S", "4c", 0.2973, 0.25, 0.2565], ["S", "4c", 0.4607, 0.25, 0.7467]], "relaxed_in": "r²SCAN", "starting_structure": "a measured one from the Crystallography Open Database"}, "values": {"electron_frohlich_coupling": 1.48, "electron_polaron_binding_meV": 49, "electron_polaron_mass_m_e": 1.1, "hole_frohlich_coupling": 1.41, "hole_polaron_binding_meV": 47, "hole_polaron_mass_m_e": 1.2, "mean_longitudinal_polar_phonon_meV": 33}, "ground_state": {"method": "r²SCAN", "program": "our DFT code", "energy_above_hull_meV_per_atom": 0, "magnetic_order_without_4f_moments": "none"}, "notes_on_the_results": {"notes": ["ε∞ is 7.21 and ε₀ is 14.8, and 1/ε∞ − 1/ε₀, as a mean over directions, is 0.0710. The longitudinal polar modes that screen most lie between 29 and 44 meV.", "Electrons, at a point near k = (0, 0, 0.3): the conductivity mass is 0.79, and α uses ⟨√m⟩² = 1.0. Summed over the polar modes, α is 1.48, and with a mean phonon of 33 meV the length √(ħ/2mω) is 10.8 Å. The polaron is bound by 49.3 meV, and its mass is 1.1. With the band's anisotropy, the coupling adds to the polaron's mass, to first order, as α = 1.99 would in a round band. By direction and band, the masses run from about 0.33 to 2.9 or more, so one mass stands for them only roughly. At 0.31 Å⁻¹ from this edge the band is still within 0.04 eV of it, where even the heaviest fitted mass would put it 0.13 eV away. So the band is flatter along that way than the model takes it to be, or has another valley there, and these carriers' values are rough.", "Holes, at Γ: the conductivity mass is 0.91, and α uses ⟨√m⟩² = 0.92. Summed over the polar modes, α is 1.41, and with a mean phonon of 33 meV the length √(ħ/2mω) is 11.3 Å. The polaron is bound by 47.0 meV, and its mass is 1.2. With the band's anisotropy, the coupling adds to the polaron's mass, to first order, as α = 1.63 would in a round band. By direction and band, the masses run from about 0.38 to 1.6 or more, so one mass stands for them only roughly.", "Each band within 0.12 eV of an edge is calculated out to 0.4 Å⁻¹ from it, and interpolated smoothly between the calculated directions. The conductivity mass is from the carriers' mean squared speed in those bands, by Boltzmann's weights. Their kT is set to two fifths of the phonons' energy, so that a parabolic band's current would be carried at that energy.", "For the coupling and the range of masses, a band is taken as a parabola in each direction, which understates α and the polaron's mass where it flattens further out. Where it doesn't reach the phonons' energy, the parabola is fitted where it comes nearest to that, and is rough. In the coupling, a split-off band counts by its Boltzmann factor at 300 K, or is left out if it's over 0.04 eV away and flat in some direction. A polaron's mass is the conductivity mass times the factor that Feynman's whole solution gives for the ellipsoid that best fits its band."]}, "run_times": {"this_property": ["Our DFT code, r²SCAN DFPT Γ-point phonons, permittivity and Born charges with their ground state (16 atoms, 48 k-points, 384-point k-mesh for the field's response in a reduced basis): 8.8 min on 16 vCPUs (AMD EPYC).", "Our DFT code, r²SCAN single point with band energies, 2 runs (16 atoms, 30 k-points): 11 s (bands at 56 k-points) and 15 s (bands at 105 k-points) on 16 vCPUs (AMD EPYC).", "Our DFT code, r²SCAN single point with band energies, 3 runs (16 atoms, 30 k-points): from 13 s (bands at 4 k-points) to 21 s (bands at 9 k-points) on 4 vCPUs (AMD EPYC), summing to 48 s.", "Our DFT code, r²SCAN single point with band energies, 28 runs (16 atoms, 30 k-points): from 4 s (bands at 10 k-points) to 62 s (bands at 7 k-points) on 16 vCPUs (Intel Xeon), summing to 4.9 min.", "Together these used 3.8 vCPU-hours."]}}